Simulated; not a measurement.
{"material": "amorphous SiO₂/largely crystalline HfO₂ with an oxide layer of 75% Ba and 25% Mg", "family": "dipole layers between amorphous silica and largely crystalline hafnia", "design": {"dopant": "Ba", "codopant": "Mg", "share": 25}, "added_cations_1e14_per_cm2": {"Ba": 5.44, "Mg": 1.81}, "method": "Learned potentials made this structure. NEP89 quenched the two films, and PET-MAD relaxed them, and then, with every mass set to 25 u, melted the middle of the stack at 5000 K, held it at 3200 K for 4.5 ps, cooled it to 1400 K in 9 ps and then to 100 K, and relaxed it. r²SCAN at 500 eV (PAW, Γ point, dipole correction) then relaxed it for up to 12 steps, towards 0.12 eV/Å. Atoms tagged 0 stayed where the potentials put them, and those tagged 2 moved as one body. The undoped stacks' and crystalline oxides' values were calculated beforehand in the DFT code, with the same PAW files. A threshold shift is the vacuum step of a blank, which is the same stack with a layer of HfO₂, less this stack's.", "check_against_measurements": "This method missed its check: for six elements, differences between mean shifts were 0.32 V off, where 0.25 was allowed and predicting no change gives 0.44. That supports a large change's direction, and not its size. The other quantities are unchecked. No measured shift was compared for Ba.", "limits": "There is no silicon channel, gate metal or fixed charge, and the layer was put at the interface by hand. The potentials have no explicit long-range electrostatics. PET-MAD's energies favour large dipoles more than r²SCAN's do, so it probably exaggerates differences between layers. The slab's free faces can set its gap. The melt's height is fixed by an assumed volume for each oxide, which the added thickness mostly repeats.", "note": "This is one small glass. Its step scatters from glass to glass by 0.6 to 1.2 V, depending on the layer, so only the mean of many is a prediction. A state's shares are as the DFT code divides it among the atoms, and another division would give other shares.", "zero_of_the_shifts": "The blank only adds HfO₂ to HfO₂, which should shift nothing, yet its vacuum step lies 0.26 ± 0.05 V from that of the stack with no layer, for an unknown cause. So the zero of these shifts is unsure by about that much, and those from the blank were mostly more negative than the measured ones.", "threshold_shift_of_all_cells_V": {"mean": -1.314, "standard_error": 0.082, "cells": 126, "mean_from_the_stack_with_no_layer": -1.048}, "r2SCAN": {"vacuum_step_hafnia_less_silica_eV": 0.059, "slab_gap_eV": 3.774, "highest_filled_state_shares": {"O": 0.96, "Si": 0.0, "Hf": 0.03, "Mg": 0.0, "Ba": 0.01}, "lowest_empty_state_shares": {"O": 0.68, "Si": 0.22, "Hf": 0.03, "Mg": 0.0, "Ba": 0.07}, "threshold_shift_V": -1.736, "largest_force_left_eV_per_angstrom": 0.085, "dopants": {"Ba": {"effective_coordination_number": 5.64, "oxygen_bond_angstrom": 2.724, "share_of_its_oxygens_on_Si": 0.5, "share_of_its_oxygens_on_Hf": 0.63}, "Mg": {"effective_coordination_number": 4.04, "oxygen_bond_angstrom": 2.019, "share_of_its_oxygens_on_Si": 0.25, "share_of_its_oxygens_on_Hf": 0.75}}, "Si_O_Si_bridges": 41, "oxygens_on_one_Si": 14, "O_O_bonds": 0}, "structure_from_the_learned_potentials": {"cell_angstrom": [10.5, 10.5, 29.0], "elements": "O O O O Si O O Si Si Si O O Si O O O O Si Si O O O O O Si Si O Si O O O O O Si Si Si O Si Si Si Si O O O O O O Si O O O O O O O O O O Si Si Si O O Si O O Si O O O Si O O O Hf O O Hf O O O Hf O O Hf O Hf Hf O O O O Hf Hf Hf O O O Hf Hf O O O O O O O Hf Hf Hf Hf O O Hf Hf O O O O Hf O O Hf Hf O Hf O Hf O O O Hf O O O O O O Hf O O O O O O Mg Ba O O Ba Mg O Ba Ba O Ba Ba O O O", "tags": "0100101111100111011011101001101010000000011100100110101000010000011011102121121212222122211211122112222222111111122211111211211212121212222212111111111111111111", "positions_angstrom": [[6.782, 2.084, 7.48], [8.362, 8.089, 10.925], [2.41, 1.189, 8.277], [6.141, 0.869, 5.24], [1.706, 5.07, 14.878], [6.708, 7.78, 6.509], [2.047, 8.501, 14.864], [10.386, 2.05, 10.924], [0.293, 5.007, 9.757], [3.804, 6.215, 13.228], [2.124, 3.026, 12.258], [4.824, 8.987, 5.361], [7.979, 6.825, 6.927], [5.212, 8.92, 10.444], [4.708, 6.234, 9.821], [10.142, 6.426, 10.274], [10.348, 5.186, 8.162], [2.374, 0.462, 9.725], [8.595, 6.896, 9.773], [9.706, 1.882, 7.883], [1.203, 1.195, 10.535], [7.51, 8.72, 13.474], [7.681, 5.636, 9.947], [5.014, 4.557, 7.677], [5.191, 0.027, 10.93], [10.426, 5.354, 6.547], [1.465, 5.712, 6.095], [2.846, 4.122, 11.384], [2.055, 9.38, 9.386], [2.702, 5.34, 8.373], [1.705, 5.097, 10.668], [10.083, 3.88, 5.99], [10.235, 3.548, 10.256], [9.359, 0.531, 8.717], [7.016, 2.098, 5.867], [4.957, 0.007, 5.968], [5.346, 5.989, 5.419], [6.513, 0.741, 8.337], [1.21, 9.049, 8.001], [5.143, 7.518, 6.028], [9.977, 2.309, 6.336], [6.206, 6.939, 11.899], [10.101, 2.08, 12.503], [1.762, 0.612, 14.298], [9.336, 6.486, 6.051], [7.905, 10.429, 8.356], [3.662, 0.517, 10.652], [2.366, 6.455, 7.246], [0.948, 1.643, 6.001], [10.09, 9.518, 14.54], [6.061, 0.967, 9.875], [7.331, 5.355, 7.116], [8.633, 6.427, 12.929], [8.602, 1.874, 5.527], [3.856, 3.717, 10.082], [1.222, 7.476, 7.791], [6.362, 3.542, 5.467], [3.753, 7.246, 6.892], [2.174, 0.802, 6.681], [4.958, 7.405, 10.95], [5.979, 4.816, 6.397], [10.334, 9.829, 8.276], [5.356, 10.391, 7.566], [4.13, 4.898, 8.994], [1.809, 9.721, 6.653], [2.226, 6.01, 13.616], [1.086, 9.841, 15.05], [3.577, 0.885, 5.861], [9.243, 1.073, 10.252], [4.032, 4.873, 12.282], [7.658, 7.595, 12.355], [8.545, 7.534, 8.246], [7.499, 5.55, 21.933], [2.383, 3.617, 14.979], [2.247, 6.669, 22.23], [2.316, 1.421, 20.003], [8.02, 9.557, 18.71], [9.249, 1.418, 22.231], [2.386, 4.086, 19.735], [7.496, 8.076, 21.741], [3.64, 2.383, 17.836], [3.997, 4.086, 23.33], [3.989, 2.829, 21.747], [5.747, 8.042, 23.693], [2.246, 1.42, 22.231], [7.305, 6.768, 17.865], [5.749, 6.668, 22.225], [3.996, 9.335, 23.328], [2.25, 5.235, 23.76], [8.63, 4.372, 16.416], [2.339, 6.852, 20.173], [0.494, 8.076, 21.744], [7.372, 2.848, 19.617], [2.695, 0.637, 17.844], [9.132, 5.944, 17.868], [5.75, 5.234, 23.753], [0.495, 2.826, 21.749], [5.691, 4.017, 19.161], [6.458, 10.49, 17.763], [5.748, 1.418, 22.23], [9.248, 2.791, 23.701], [2.245, 8.042, 23.699], [5.747, 10.482, 23.756], [2.248, 10.484, 23.757], [3.997, 0.303, 21.938], [7.497, 2.826, 21.746], [7.589, 3.801, 13.76], [2.015, 7.863, 16.929], [1.043, 2.444, 13.988], [7.247, 7.874, 19.522], [4.103, 2.978, 19.636], [5.716, 1.558, 20.05], [7.662, 1.81, 17.772], [0.497, 9.331, 23.328], [7.498, 9.33, 23.326], [9.248, 10.481, 23.758], [0.655, 1.648, 17.983], [10.024, 2.175, 15.383], [5.546, 9.126, 18.998], [9.482, 2.73, 17.223], [2.586, 9.278, 18.719], [7.498, 0.301, 21.939], [8.821, 5.114, 14.537], [3.936, 7.945, 19.596], [9.246, 8.039, 23.696], [0.789, 2.818, 19.647], [9.052, 6.925, 19.882], [7.499, 4.084, 23.326], [0.226, 4.252, 18.198], [9.246, 5.233, 23.755], [0.24, 4.63, 14.232], [0.498, 4.083, 23.333], [3.602, 6.992, 17.786], [5.746, 2.794, 23.698], [8.388, 4.308, 18.892], [0.498, 0.3, 21.938], [0.499, 5.548, 21.939], [2.246, 2.793, 23.703], [9.249, 6.667, 22.226], [3.989, 8.078, 21.744], [5.603, 6.816, 20.15], [3.996, 5.552, 21.938], [0.468, 7.185, 17.943], [8.986, 6.768, 15.783], [4.422, 0.013, 16.945], [8.45, 8.57, 15.265], [10.483, 9.397, 19.521], [7.088, 9.869, 16.002], [3.72, 7.433, 12.065], [4.878, 9.325, 14.535], [1.668, 5.636, 18.797], [9.333, 1.918, 20.072], [0.637, 7.746, 12.398], [6.679, 4.044, 11.425], [1.295, 9.947, 16.677], [8.025, 1.058, 13.846], [5.418, 5.274, 16.891], [4.733, 6.517, 14.457], [1.825, 5.926, 16.199], [5.657, 0.291, 12.416]]}, "structure_after_r2SCAN": {"cell_angstrom": [10.5, 10.5, 29.0], "elements": "O O O O Si O O Si Si Si O O Si O O O O Si Si O O O O O Si Si O Si O O O O O Si Si Si O Si Si Si Si O O O O O O Si O O O O O O O O O O Si Si Si O O Si O O Si O O O Si O O O Hf O O Hf O O O Hf O O Hf O Hf Hf O O O O Hf Hf Hf O O O Hf Hf O O O O O O O Hf Hf Hf Hf O O Hf Hf O O O O Hf O O Hf Hf O Hf O Hf O O O Hf O O O O O O Hf O O O O O O Mg Ba O O Ba Mg O Ba Ba O Ba Ba O O O", "tags": "0100101111100111011011101001101010000000011100100110101000010000011011102121121212222122211211122112222222111111122211111211211212121212222212111111111111111111", "positions_angstrom": [[6.782, 2.084, 7.48], [8.279, 8.076, 10.889], [2.41, 1.189, 8.277], [6.141, 0.869, 5.24], [1.62, 5.024, 14.792], [6.708, 7.78, 6.509], [1.871, 8.457, 14.741], [10.356, 2.048, 10.901], [0.249, 4.999, 9.76], [3.722, 6.207, 13.159], [2.051, 2.989, 12.178], [4.824, 8.987, 5.361], [7.979, 6.825, 6.927], [5.165, 8.932, 10.411], [4.682, 6.254, 9.77], [10.079, 6.405, 10.269], [10.348, 5.186, 8.162], [2.357, 0.459, 9.722], [8.543, 6.878, 9.764], [9.706, 1.882, 7.883], [1.155, 1.169, 10.495], [7.39, 8.671, 13.423], [7.624, 5.62, 9.88], [5.014, 4.557, 7.677], [5.161, 0.031, 10.911], [10.426, 5.354, 6.547], [1.465, 5.712, 6.095], [2.792, 4.099, 11.346], [2.067, 9.378, 9.368], [2.702, 5.34, 8.373], [1.666, 5.094, 10.638], [10.083, 3.88, 5.99], [10.2, 3.533, 10.225], [9.359, 0.531, 8.717], [7.016, 2.098, 5.867], [4.957, 0.007, 5.968], [5.346, 5.989, 5.419], [6.513, 0.741, 8.337], [1.21, 9.049, 8.001], [5.143, 7.518, 6.028], [9.977, 2.309, 6.336], [6.127, 6.908, 11.839], [10.022, 2.066, 12.462], [1.639, 0.565, 14.198], [9.336, 6.486, 6.051], [7.905, 10.429, 8.356], [3.634, 0.534, 10.656], [2.366, 6.455, 7.246], [0.948, 1.643, 6.001], [9.931, 9.502, 14.429], [6.034, 0.973, 9.859], [7.331, 5.355, 7.116], [8.529, 6.369, 12.828], [8.602, 1.874, 5.527], [3.824, 3.707, 10.054], [1.222, 7.476, 7.791], [6.362, 3.542, 5.467], [3.753, 7.246, 6.892], [2.174, 0.802, 6.681], [4.895, 7.415, 10.91], [5.979, 4.816, 6.397], [10.334, 9.829, 8.276], [5.356, 10.391, 7.566], [4.13, 4.898, 8.994], [1.809, 9.721, 6.653], [2.153, 5.976, 13.547], [0.929, 9.808, 14.939], [3.577, 0.885, 5.861], [9.212, 1.063, 10.24], [3.971, 4.856, 12.24], [7.566, 7.562, 12.305], [8.545, 7.534, 8.246], [7.31, 5.438, 21.728], [2.304, 3.574, 14.882], [2.058, 6.557, 22.025], [2.14, 1.327, 19.8], [7.839, 9.511, 18.549], [9.06, 1.306, 22.026], [2.219, 4.004, 19.55], [7.308, 7.964, 21.536], [3.472, 2.323, 17.648], [3.808, 3.974, 23.125], [3.8, 2.717, 21.542], [5.559, 7.93, 23.488], [2.058, 1.309, 22.026], [7.152, 6.755, 17.647], [5.56, 6.556, 22.02], [3.808, 9.223, 23.123], [2.061, 5.123, 23.555], [8.454, 4.331, 16.268], [2.162, 6.749, 19.956], [0.305, 7.964, 21.539], [7.19, 2.788, 19.439], [2.506, 0.587, 17.716], [8.978, 5.91, 17.726], [5.562, 5.122, 23.548], [0.306, 2.715, 21.544], [5.512, 3.96, 19.021], [6.259, 10.464, 17.667], [5.56, 1.306, 22.025], [9.059, 2.679, 23.496], [2.056, 7.931, 23.494], [5.558, 10.37, 23.551], [2.06, 10.372, 23.552], [3.808, 0.192, 21.733], [7.308, 2.714, 21.541], [7.487, 3.755, 13.644], [1.877, 7.834, 16.812], [0.939, 2.409, 13.934], [7.051, 7.815, 19.337], [3.937, 2.908, 19.448], [5.54, 1.454, 19.806], [7.456, 1.775, 17.59], [0.308, 9.219, 23.124], [7.309, 9.219, 23.122], [9.06, 10.369, 23.553], [0.502, 1.627, 17.79], [9.899, 2.167, 15.267], [5.369, 9.074, 18.884], [9.291, 2.693, 17.11], [2.417, 9.185, 18.541], [7.309, 0.189, 21.734], [8.73, 5.056, 14.427], [3.772, 7.85, 19.419], [9.058, 7.928, 23.491], [0.624, 2.76, 19.47], [8.868, 6.851, 19.677], [7.31, 3.972, 23.121], [0.035, 4.209, 18.048], [9.058, 5.122, 23.55], [0.161, 4.606, 14.124], [0.309, 3.971, 23.128], [3.499, 6.952, 17.589], [5.558, 2.682, 23.493], [8.194, 4.248, 18.708], [0.309, 0.188, 21.733], [0.311, 5.436, 21.735], [2.058, 2.681, 23.498], [9.061, 6.555, 22.022], [3.8, 7.966, 21.539], [5.431, 6.716, 19.938], [3.808, 5.44, 21.734], [0.311, 7.136, 17.774], [8.902, 6.725, 15.626], [4.242, -0.054, 16.81], [8.288, 8.536, 15.225], [10.305, 9.301, 19.353], [6.909, 9.852, 15.896], [3.642, 7.419, 11.993], [4.737, 9.313, 14.48], [1.533, 5.54, 18.555], [9.153, 1.854, 19.839], [0.474, 7.68, 12.453], [6.591, 4.029, 11.383], [1.11, 9.907, 16.558], [7.893, 0.999, 13.793], [5.31, 5.193, 16.751], [4.652, 6.517, 14.381], [1.711, 5.851, 16.123], [5.626, 0.298, 12.391]]}, "run_times": ["melt and quench of 2 cells with the learned potential PET-MAD, 64 runs (160 atoms): 1,938 to 5,224 s each on 4 vCPUs (AMD EPYC, Intel Xeon).", "r²SCAN relaxation, 127 runs (160 atoms): 118 to 1,087 s each on 16 vCPUs (AMD EPYC, Intel Xeon).", "HSE06 single point, 4 runs (160 atoms): 480 to 941 s each on 16 vCPUs (AMD EPYC, Intel Xeon)."]}